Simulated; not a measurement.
{"formula": "C2H5Cl", "space_group": "P2_1/c", "property": "Bader charges", "method": {"name": "r²SCAN+rVV10, with Bader's analysis of the density", "program": "our DFT code", "known_error": "In our tests on over 100 crystals, our DFT code's and VASP's mean charges of an element differed by 0.01 e in the median, and by about 0.3 e at most, in perchlorates, where our DFT code's match a calculation with all the electrons."}, "notes": ["Sites are numbered by element in the order of the structure's list, and are given only where an element's atoms differ by 0.05 e or more.", "A Bader charge is not an oxidation state: in a salt it's usually smaller, and in an alloy it also counts how the atoms share the space.", "Our own script averages the atoms' charges, and gives any maximum of the density on a bond between two like atoms of a non-metal or metalloid to those atoms.", "The remaining notes are on the crystal's structure and ground state.", "In a crystal of molecules, the gap in r²SCAN+rVV10 was typically 35 to 45% narrower than by G₀W₀ in our tests."], "structure": {"cell": {"a": 5.221, "b": 9.58, "c": 7.629, "beta": 123.09}, "sites": [["C", "4e", 0.0109, 0.2447, 0.1648], ["C", "4e", 0.2017, 0.1323, 0.7912], ["H", "4e", 0.0638, 0.0473, 0.7915], ["H", "4e", 0.1017, 0.7019, 0.2613], ["H", "4e", 0.1646, 0.7241, 0.9943], ["H", "4e", 0.152, 0.1629, 0.1598], ["H", "4e", 0.3777, 0.1604, 0.9513], ["Cl", "4e", 0.4059, 0.059, 0.6814]], "relaxed_in": "r²SCAN+rVV10", "starting_structure": "a measured one from the Crystallography Open Database"}, "values": {"mean_charges_e": {"C": 0.05, "H": 0.05, "Cl": -0.33}, "charges_of_unlike_sites_e": {"C1": 0.0, "C2": 0.1}, "mean_basin_volumes_Å3": {"C": 9.2, "H": 6.3, "Cl": 30.0}}, "ground_state": {"method": "r²SCAN+rVV10", "program": "our DFT code", "energy_above_hull_meV_per_atom": 45, "magnetic_order": "none"}, "notes_on_the_results": {"notes": ["The remaining notes are on the crystal's structure and ground state.", "Its volume ends 10% smaller than in the measured structure from which it began. The calculation leaves out thermal and zero-point expansion."]}, "run_times": {"this_property": ["Our DFT code, r²SCAN+rVV10 single point with Bader charges (32 atoms, 126 k-points): 13 s on 16 vCPUs (Intel Xeon)."]}}